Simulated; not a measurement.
{"formula": "Tl2ZnBr3Cl", "space_group": "P2_1/m", "property": "effective masses", "method": {"name": "r²SCAN+rVV10 without spin–orbit coupling or phonons, as the bare bands' conductivity masses, averaged over each edge's carriers at 300 K", "program": "The DFT code and BoltzTraP2 26.3.1", "known_error": "Without spin–orbit coupling, masses in compounds of Tl, Pb, Bi, Po or At can be far off, and in our tests on two lead chalcogenides were about four times the measured ones or more."}, "notes": ["A carrier's mass is the harmonic mean over directions.", "The distance to the next band is the least at one k-point, among the states within 0.1 eV of the edge.", "Spin–orbit coupling on its heavy atoms can change the masses markedly.", "Coordinates of k are in the reciprocal axes of the conventional cell.", "The remaining notes are on the crystal's structure and ground state.", "Without spin–orbit coupling, the gap in r²SCAN+rVV10 of a halide of Tl or Pb is typically about 10% too narrow.", "With spin–orbit coupling a gap in r²SCAN+rVV10 is usually too narrow, so it needn't be nearer the real one than the gap without."], "values": {"electron_mass_mₑ": 0.6, "electron_masses_by_direction_mₑ": {"at 11° from c": 0.49, "along b": 0.54, "at 11° from the normal to the bc plane": 0.9}, "electron_density_of_states_mass_mₑ": 0.96, "effective_density_of_conduction_states_at_300_K_per_cm3": 2.4e+19, "conduction_bottom_at": "near k = (0.49, 0.33, 0)", "distance_to_the_next_conduction_band_eV": 0.05, "hole_mass_mₑ": 1.1, "hole_masses_by_direction_mₑ": {"at 2° from [101]": 0.45, "along b": 3.2, "at 20° from a": 7.0}, "hole_density_of_states_mass_mₑ": 3.5, "effective_density_of_valence_states_at_300_K_per_cm3": 1.7e+20, "valence_top_at": "near k = (0.38, 0, 0.18)", "distance_to_the_next_valence_band_eV": 0.15}, "structure": {"cell": {"a": 6.816, "b": 7.292, "c": 9.29, "beta": 110.4}, "sites": [["Tl", "2e", 0.1965, 0.25, 0.034], ["Tl", "2e", 0.3024, 0.25, 0.5951], ["Zn", "2e", 0.7997, 0.25, 0.2126], ["Br", "2e", 0.5742, 0.25, 0.3595], ["Br", "4f", -0.0337, 0.4924, 0.7151], ["Cl", "2e", 0.6251, 0.25, 0.9559]], "relaxed_in": "r²SCAN+rVV10", "starting_structure": "a calculated one, made by putting other elements into a structure from the Materials Project or the Crystallography Open Database and relaxing it with the learned potential PET-OMat"}, "ground_state": {"method": "r²SCAN+rVV10", "program": "dft", "energy_above_hull_meV_per_atom": 9, "magnetic_order": "none"}, "run_times": {"this_property": ["r²SCAN+rVV10 single point with band energies, 6 runs (14 atoms, 24 k-points): from 8 s (bands at 42 k-points) to 38 s (bands at 320 k-points) on 16 vCPUs (Intel Xeon), summing to 2.3 min.", "r²SCAN+rVV10 single point with band energies (14 atoms, 24 k-points, bands at 2 k-points): 7 s on 4 vCPUs (Intel Xeon).", "BoltzTraP2, band interpolation and Boltzmann transport (14 atoms, 7 bands, 795 irreducible k-points): 20 s on 4 vCPUs (AMD EPYC).", "Together these used 38 vCPU-minutes."]}}